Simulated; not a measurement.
{"formula": "Al2GeS", "space_group": "I-42d", "property": "lattice thermal conductivity", "of": {"temperature_K": 600}, "method": {"name": "the phonons' Boltzmann equation with three-phonon, four-phonon and isotope scattering, and wave-like tunnelling between branches, on forces from r²SCAN", "program": "The DFT code, phono3py 4.13 and FourPhonon 1.3, with our own scripts for the force constants", "known_error": "In our test of r²SCAN near 300 K on 44 crystals that are bonded in three dimensions, it lay typically 13% above single crystals' measured values and 50% above polycrystals', and one in ten was off by a factor of 2."}, "notes": ["The crystal is taken as perfectly ordered, and any mixing of its elements on one kind of site, as in a solid solution, would usually lower the conductivity, and greatly if their masses differ widely.", "The conductivity is a mean over directions, for the perfect lattice as it is at 0 K, whether or not that survives to this temperature.", "The force constants were fitted to the forces in 140 randomly displaced supercells, with Born charges found by perturbation theory with r²SCAN.", "The strongest bonds set the cubic forces' share, which says little of a loosely held atom.", "The carriers' medians are weighted by the heat that each mode carries, and that of the free path needn't be the product of the other two. These medians follow whichever modes still carry the heat, so more scattering can raise them.", "Branches are counted from the lowest at each wavevector.", "The phonons' mesh has 1,210 wavevectors, and a listed mode's share of the heat is that of all its equivalent wavevectors together. The modes nearest Γ also stand for the longer waves that the mesh misses, so their shares, and those of the lowest frequencies, depend on the mesh.", "Tunnelling between branches is in the conductivity, and is left out of the shares of the heat and of the medians.", "Wavevectors q are in the reciprocal axes of the conventional cell.", "The remaining notes are on the crystal's structure and ground state.", "The gap in r²SCAN is typically 20 to 30% too narrow, by our tests."], "values": {"conductivity_W_per_m_K": 7.6, "conductivity_by_axis_W_per_m_K": {"a": 7.3, "b": 7.3, "c": 8.0}, "isotopically_pure_conductivity_W_per_m_K": 7.7, "conductivity_in_100_nm_grains_W_per_m_K": 4.2, "conductivity_by_axis_within_one_100_nm_grain_W_per_m_K": {"a": 4.2, "b": 4.2, "c": 4.3}, "frequency_below_which_heat_is_carried_in_100_nm_grains_cm-1": {"50%": 76, "90%": 175}, "percent_of_heat_by_the_lowest_three_branches_in_100_nm_grains": 69, "lattice_thermal_diffusivity_mm2_per_s": 4.1, "isochoric_heat_capacity_MJ_per_m3_K": 1.83, "heat_carriers": {"median_free_path_nm": 66, "median_speed_km_per_s": 3.1, "median_lifetime_ps": 21, "percent_of_heat_capacity_that_carries_half_the_heat": 0.73}, "frequency_below_which_heat_is_carried_cm-1": {"50%": 54, "90%": 134}, "percent_of_heat_by_frequency_cm-1": {"0 to 40": 35, "40 to 60": 18, "60 to 80": 20, "80 to 100": 9, "100 to 120": 5, "120 to 140": 3, "140 to 160": 2, "160 to 180": 2, "180 to 200": 1, "over 200": 4}, "percent_of_heat_by_branch": {"1": 35, "2": 26, "3": 21, "4": 3, "5": 2, "6": 3, "7 to 24": 10}, "modes_that_carry_the_most_heat": [{"branch": 3, "at": "q = (1/11, 0, 0)", "equivalent_wavevectors": 4, "frequency_cm-1": 31, "speed_km_per_s": 5.6, "lifetime_ps": 97, "percent_of_heat": 5.8}, {"branch": 2, "at": "q = (1/11, 0, 0)", "equivalent_wavevectors": 4, "frequency_cm-1": 22, "speed_km_per_s": 3.9, "lifetime_ps": 130, "percent_of_heat": 3.8}, {"branch": 1, "at": "q = (1/11, 0, 0)", "equivalent_wavevectors": 4, "frequency_cm-1": 21, "speed_km_per_s": 3.9, "lifetime_ps": 130, "percent_of_heat": 3.8}, {"branch": 1, "at": "q = (1/11, 0, 1/5)", "equivalent_wavevectors": 8, "frequency_cm-1": 23, "speed_km_per_s": 2.9, "lifetime_ps": 130, "percent_of_heat": 3.8}, {"branch": 3, "at": "q = (0, 0, 1/5)", "equivalent_wavevectors": 2, "frequency_cm-1": 35, "speed_km_per_s": 5.9, "lifetime_ps": 75, "percent_of_heat": 2.7}, {"branch": 3, "at": "q = (1/11, 0, 1/5)", "equivalent_wavevectors": 8, "frequency_cm-1": 51, "speed_km_per_s": 6.0, "lifetime_ps": 21, "percent_of_heat": 2.5}, {"branch": 2, "at": "q = (1/11, 0, 1/5)", "equivalent_wavevectors": 8, "frequency_cm-1": 33, "speed_km_per_s": 4.0, "lifetime_ps": 39, "percent_of_heat": 2.1}, {"branch": 2, "at": "q = (1/11, 1/11, 1/5)", "equivalent_wavevectors": 8, "frequency_cm-1": 31, "speed_km_per_s": 3.0, "lifetime_ps": 77, "percent_of_heat": 2.1}], "heat_capacity_weighted_anharmonic_linewidth_percent_of_frequency": 1.9, "cubic_forces_at_classical_thermal_displacements_percent_of_harmonic": 25, "four_phonon_percent_of_heat_carrying_phonons_scattering": 13, "tunnelling_percent_of_conductivity": 3}, "structure": {"cell": {"a": 5.563, "c": 11.317}, "sites": [["Al", "8d", 0.2485, 0.25, 0.125], ["Ge", "4a", 0, 0, 0], ["S", "4b", 0, 0, 0.5]], "relaxed_in": "r²SCAN", "starting_structure": "a calculated one from the Alexandria database"}, "ground_state": {"method": "r²SCAN", "program": "dft", "energy_above_hull_meV_per_atom": 41, "magnetic_order": "none"}, "notes_on_the_results": {"notes": ["The conductivity would be 16% higher without four-phonon scattering, and unchanged in the relaxation-time approximation.", "Our own correction for the longest sound waves, which phono3py's mesh samples poorly, gives 14% of the conductivity.", "The grains' walls are taken to scatter every phonon. The conductivity in grains includes 0.25 W/(m K) of tunnelling, which was calculated again with the walls' scattering added to the modes' widths. The values by axis within one grain include tunnelling.", "Tunnelling isn't calculated again for the mean values without four-phonon scattering and with one isotope of each element, but is held at 0.26 W/(m K).", "By the fitted force constants, the lowest optical mode at Γ is 104 cm⁻¹, moving the atoms mostly perpendicular to c, with 63% of its kinetic energy on Ge and 31% on Al; and the lowest mode of the waves that double the cell, at q = (1/2, 1/2, 0), is 76 cm⁻¹, with 68% of its kinetic energy on Ge and 26% on Al. A mode can be low because its atoms are heavy, so these shares needn't show which atom is held most loosely.", "A separate calculation of its harmonic spectrum, by frozen waves, found no imaginary mode at its own wavevectors."]}, "run_times": {"this_property": ["Drawing of randomly displaced supercells: 1 s on 4 vCPUs (Intel Xeon).", "r²SCAN single point, 113 runs: from 7 s (24 atoms, 9 k-points) to 63 s (40 atoms, 24 k-points) on 4 vCPUs, summing to 34 min.", "r²SCAN single point, 31 runs (40 atoms): from 5 s (9 k-points) to 16 s (12 k-points) on 16 vCPUs, summing to 4.8 min.", "r²SCAN DFPT permittivity and Born charges with their ground state (8 atoms, 5×5×5 k-mesh, further k-points of its own for the field's response): 28 s on 4 vCPUs (Intel Xeon 6975P-C).", "phono3py and FourPhonon, phonon Boltzmann transport with three-phonon scattering and randomly sampled four-phonon processes, after a fit of force constants to given forces (8 atoms, 1,210 three-phonon q-points): 2.6 min on 16 vCPUs (Intel Xeon).", "Together these used 4.3 vCPU-hours."]}}